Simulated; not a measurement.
{"material": "amorphous SiO₂/largely crystalline HfO₂ with an oxide layer of 50% B and 50% Ba, at 10.9×10¹⁴ cations/cm²", "family": "thinner and thicker dipole layers between amorphous silica and largely crystalline hafnia", "design": {"dopant": "B", "codopant": "Ba", "share": 50, "cations": 12}, "added_cations_1e14_per_cm2": {"B": 5.44, "Ba": 5.44}, "method": "Learned potentials made this structure. NEP89 quenched the two films, and PET-MAD relaxed them, and then, with every mass set to 25 u, melted the middle of the stack at 5000 K, held it at 3200 K for 4.5 ps, cooled it to 1400 K in 9 ps and then to 100 K, and relaxed it. r²SCAN at 500 eV (PAW, Γ point, dipole correction) then relaxed it for up to 12 steps, towards 0.12 eV/Å. Atoms tagged 0 stayed where the potentials put them, and those tagged 2 moved as one body. The undoped stacks' and crystalline oxides' values were calculated beforehand in the DFT code, with the same PAW files. A threshold shift is the vacuum step of a blank, which is the same stack with a layer of HfO₂, less this stack's. The blank's layer has as many cations as this one. What HSE06 adds to the blank is taken from a blank with eight. No cell was tested for whether bonds still join the silica to the hafnia.", "check_against_measurements": "At this dose the method failed its check. With La, Al and Y, mean shifts from the blank were 0.37 V off, where predicting no shift gives 0.29, though the three came out in the measured order. From the stack with no layer, which wasn't the check's zero, they were 0.20 V off. The measured values were interpolated or scaled from other doses, and the other elements and quantities are unchecked at this one. No measured shift was compared for B. No measured shift was compared for Ba.", "limits": "There is no silicon channel, gate metal or fixed charge, and the layer was put at the interface by hand. The potentials have no explicit long-range electrostatics. PET-MAD's energies favour large dipoles more than r²SCAN's do, so it probably exaggerates differences between layers. The slab's free faces can set its gap. The melt's height is fixed by an assumed volume for each oxide, which the added thickness mostly repeats.", "note": "This is one small glass. Its step scatters from glass to glass by 0.6 to 1.2 V, depending on the layer, so only the mean of many is a prediction. A state's shares are as the DFT code divides it among the atoms, and another division would give other shares.", "zero_of_the_shifts": "The blank only adds HfO₂ to HfO₂, which should shift nothing, yet its vacuum step lies 0.41 ± 0.05 V from that of the stack with no layer, for an unknown cause. So the zero of these shifts is unsure by about that much, and those from the blank were mostly more negative than the measured ones.", "threshold_shift_of_all_cells_V": {"mean": -1.171, "standard_error": 0.091, "cells": 126, "mean_from_the_stack_with_no_layer": -0.758}, "r2SCAN": {"vacuum_step_hafnia_less_silica_eV": 0.547, "slab_gap_eV": 3.279, "highest_filled_state_shares": {"O": 0.95, "Si": 0.0, "Hf": 0.05, "B": 0.0, "Ba": 0.0}, "lowest_empty_state_shares": {"O": 0.65, "Si": 0.33, "Hf": 0.0, "B": 0.0, "Ba": 0.02}, "threshold_shift_V": -2.53, "largest_force_left_eV_per_angstrom": 0.12, "dopants": {"B": {"effective_coordination_number": 3.07, "oxygen_bond_angstrom": 1.392, "share_of_its_oxygens_on_Si": 0.31, "share_of_its_oxygens_on_Hf": 0.38}, "Ba": {"effective_coordination_number": 6.39, "oxygen_bond_angstrom": 2.763, "share_of_its_oxygens_on_Si": 0.34, "share_of_its_oxygens_on_Hf": 0.71}}, "Si_O_Si_bridges": 41, "oxygens_on_one_Si": 14, "O_O_bonds": 0}, "structure_from_the_learned_potentials": {"cell_angstrom": [10.5, 10.5, 31.0], "elements": "O Si O O O O O O O O O O O Si Si Si O O Si Si O O O O Si Si O Si Si O Si O Si O O O O Si O Si Si O O O Si O O O O O Si O O O O O O O Si O Si O Si O O Si Si Si Si O O O Hf O O Hf Hf O O O O O O O O O O O O Hf O O O Hf O Hf O O O O O O Hf O Hf O O Hf Hf Hf O O Hf O O O Hf Hf O O O O Hf O Hf Hf O Hf O Hf O Hf O O Hf Hf O O O Hf O O O Hf B B Ba O O O O B O O O O O O B O O B Ba O Ba O Ba O Ba Ba B", "tags": "011001110001000011001101111100011001001110000010100101100001111000110011111211222221112122211112112122211122112122221122112121221122211222111212111111111111111111111111111", "positions_angstrom": [[9.02, 7.674, 6.361], [9.733, 8.321, 12.113], [2.761, 8.977, 12.903], [6.569, 7.898, 8.971], [5.704, 0.952, 8.012], [1.889, 8.952, 19.468], [5.071, 8.537, 11.736], [2.732, 1.759, 9.9], [7.184, 9.766, 6.423], [5.627, 4.313, 5.795], [6.888, 3.154, 7.68], [4.37, 3.423, 19.244], [9.786, 10.264, 6.32], [10.114, 6.482, 6.699], [3.222, 9.884, 6.641], [6.782, 3.162, 6.051], [10.431, 6.866, 11.847], [4.476, 9.118, 17.034], [4.653, 4.762, 7.06], [9.652, 3.538, 6.335], [3.022, 7.196, 11.111], [0.296, 9.548, 12.022], [3.261, 10.345, 8.193], [5.849, 2.909, 10.054], [3.797, 7.769, 12.448], [2.08, 6.502, 10.118], [2.121, 9.78, 10.408], [10.423, 5.153, 11.702], [9.175, 4.836, 8.957], [6.327, 1.685, 5.561], [5.993, 0.391, 6.489], [6.78, 10.09, 10.329], [1.854, 9.974, 12.01], [0.166, 2.249, 6.194], [3.303, 5.57, 6.636], [5.651, 4.296, 17.17], [5.41, 5.811, 8.026], [2.508, 6.942, 7.053], [4.68, 0.733, 11.438], [5.38, 4.064, 11.188], [7.702, 8.908, 9.677], [2.224, 7.022, 8.646], [3.272, 8.268, 6.561], [9.987, 6.098, 8.291], [8.67, 9.215, 6.851], [1.891, 0.118, 6.02], [8.568, 8.363, 10.946], [4.352, 3.371, 7.897], [3.136, 3.204, 16.912], [10.084, 5.055, 5.889], [0.534, 0.724, 6.723], [6.264, 4.075, 12.493], [1.067, 7.062, 6.342], [2.278, 1.048, 12.351], [4.121, 6.604, 13.449], [8.748, 9.251, 8.473], [8.274, 3.358, 5.48], [9.363, 3.619, 7.919], [5.638, 2.512, 8.486], [3.897, 3.32, 11.672], [5.733, 10.003, 11.597], [1.292, 5.243, 10.501], [4.582, 3.091, 17.666], [4.597, 10.316, 5.921], [0.81, 0.624, 8.353], [6.348, 6.304, 9.226], [3.421, 1.774, 11.372], [10.014, 5.244, 16.456], [2.168, 0.381, 9.242], [7.698, 5.417, 9.221], [6.63, 10.244, 12.902], [9.587, 4.396, 10.459], [5.403, 10.331, 18.315], [9.78, 6.824, 16.73], [4.698, 0.612, 20.1], [2.055, 0.805, 25.088], [2.058, 4.565, 21.169], [7.44, 0.623, 20.844], [3.804, 7.204, 25.52], [3.804, 10.011, 25.46], [7.303, 10.013, 25.468], [7.306, 1.954, 25.518], [3.805, 4.762, 25.465], [1.658, 0.642, 18.508], [3.022, 6.222, 20.489], [5.549, 8.622, 19.794], [9.045, 4.808, 23.512], [8.906, 4.542, 19.744], [9.054, 7.53, 23.704], [9.054, 0.808, 25.09], [5.553, 10.056, 23.506], [9.675, 2.243, 18.6], [0.225, 3.63, 21.889], [7.128, 7.375, 20.207], [0.337, 8.831, 21.876], [2.055, 6.056, 25.092], [7.223, 8.802, 21.88], [8.8, 9.423, 15.786], [9.044, 10.057, 23.506], [6.024, 5.52, 19.877], [7.302, 4.764, 25.474], [5.554, 4.808, 23.511], [5.556, 0.806, 25.092], [0.893, 4.321, 12.778], [5.607, 3.792, 20.77], [7.822, 6.337, 21.666], [3.804, 1.952, 25.518], [0.305, 3.392, 23.992], [7.412, 4.755, 18.291], [1.044, 2.605, 17.91], [2.052, 4.804, 23.51], [0.067, 4.962, 14.922], [3.806, 8.642, 23.989], [2.055, 2.277, 23.7], [5.555, 7.529, 23.707], [2.052, 10.052, 23.505], [2.012, 7.872, 21.117], [9.416, 5.262, 21.515], [0.302, 10.012, 25.458], [0.306, 7.204, 25.518], [7.406, 3.384, 21.801], [0.381, 1.784, 15.973], [0.305, 8.641, 23.988], [7.246, 9.844, 17.887], [7.305, 3.397, 23.995], [9.052, 9.816, 21.331], [7.306, 7.206, 25.52], [3.805, 3.393, 23.992], [1.69, 3.344, 19.687], [8.633, 2.338, 20.354], [0.306, 1.953, 25.517], [9.053, 6.058, 25.095], [5.557, 2.28, 23.706], [3.776, 3.541, 21.83], [8.894, 8.444, 17.616], [5.556, 6.057, 25.096], [9.055, 2.281, 23.704], [0.304, 4.762, 25.463], [0.636, 4.531, 17.348], [5.547, 9.924, 21.385], [3.724, 8.866, 21.855], [2.055, 7.526, 23.702], [8.802, 8.488, 19.774], [7.304, 8.646, 23.992], [6.304, 0.156, 14.245], [1.195, 9.86, 18.602], [4.218, 6.602, 18.139], [6.741, 1.369, 14.535], [10.021, 0.959, 20.961], [0.075, 9.424, 17.974], [9.808, 0.412, 14.209], [10.248, 4.19, 13.762], [5.465, 5.594, 10.502], [9.203, 4.785, 12.906], [5.668, 7.481, 15.827], [9.97, 2.731, 13.97], [9.11, 8.604, 13.594], [5.62, 9.771, 15.034], [5.284, 8.749, 15.935], [5.278, 1.617, 17.437], [0.652, 6.214, 21.289], [9.286, 9.651, 14.572], [6.94, 6.129, 14.155], [6.944, 2.965, 19.266], [8.007, 2.202, 12.376], [8.522, 4.521, 16.607], [2.15, 1.026, 21.106], [7.522, 6.819, 18.253], [2.817, 4.405, 14.486], [8.022, 1.545, 16.711], [10.317, 1.644, 14.779]]}, "structure_after_r2SCAN": {"cell_angstrom": [10.5, 10.5, 31.0], "elements": "O Si O O O O O O O O O O O Si Si Si O O Si Si O O O O Si Si O Si Si O Si O Si O O O O Si O Si Si O O O Si O O O O O Si O O O O O O O Si O Si O Si O O Si Si Si Si O O O Hf O O Hf Hf O O O O O O O O O O O O Hf O O O Hf O Hf O O O O O O Hf O Hf O O Hf Hf Hf O O Hf O O O Hf Hf O O O O Hf O Hf Hf O Hf O Hf O Hf O O Hf Hf O O O Hf O O O Hf B B Ba O O O O B O O O O O O B O O B Ba O Ba O Ba O Ba Ba B", "tags": "011001110001000011001101111100011001001110000010100101100001111000110011111211222221112122211112112122211122112122221122112121221122211222111212111111111111111111111111111", "positions_angstrom": [[9.02, 7.674, 6.361], [9.742, 8.451, 12.096], [2.69, 9.018, 12.89], [6.569, 7.898, 8.971], [5.704, 0.952, 8.012], [2.345, 9.278, 19.375], [5.121, 8.702, 11.893], [2.68, 1.798, 9.852], [7.184, 9.766, 6.423], [5.627, 4.313, 5.795], [6.888, 3.154, 7.68], [4.82, 3.789, 19.127], [9.786, 10.264, 6.32], [10.114, 6.482, 6.699], [3.222, 9.884, 6.641], [6.782, 3.162, 6.051], [10.434, 6.99, 11.85], [4.868, 9.434, 16.949], [4.653, 4.762, 7.06], [9.652, 3.538, 6.335], [3.208, 7.293, 11.069], [0.274, 9.689, 11.85], [3.261, 10.345, 8.193], [5.881, 2.919, 10.033], [3.833, 7.88, 12.502], [2.202, 6.584, 10.152], [2.191, 9.788, 10.4], [10.456, 5.277, 11.693], [9.175, 4.836, 8.957], [6.327, 1.685, 5.561], [5.993, 0.391, 6.489], [6.731, 10.118, 10.235], [1.842, 10.045, 11.981], [0.166, 2.249, 6.194], [3.303, 5.57, 6.636], [6.054, 4.604, 16.997], [5.41, 5.811, 8.026], [2.508, 6.942, 7.053], [4.632, 0.79, 11.334], [5.405, 4.062, 11.182], [7.68, 8.928, 9.677], [2.224, 7.022, 8.646], [3.272, 8.268, 6.561], [9.987, 6.098, 8.291], [8.67, 9.215, 6.851], [1.891, 0.118, 6.02], [8.534, 8.44, 10.97], [4.352, 3.371, 7.897], [3.53, 3.476, 16.859], [10.084, 5.055, 5.889], [0.534, 0.724, 6.723], [6.3, 4.031, 12.473], [1.067, 7.062, 6.342], [2.258, 1.117, 12.298], [4.085, 6.706, 13.507], [8.748, 9.251, 8.473], [8.274, 3.358, 5.48], [9.363, 3.619, 7.919], [5.638, 2.512, 8.486], [3.894, 3.378, 11.583], [5.754, 10.145, 11.56], [1.322, 5.394, 10.54], [5.002, 3.41, 17.56], [4.597, 10.316, 5.921], [0.81, 0.624, 8.353], [6.348, 6.304, 9.226], [3.392, 1.841, 11.32], [10.338, 5.56, 16.357], [2.168, 0.381, 9.242], [7.698, 5.417, 9.221], [6.736, 10.604, 12.731], [9.647, 4.456, 10.448], [5.794, 10.645, 18.232], [10.212, 7.123, 16.721], [5.141, 0.998, 20.021], [2.483, 1.155, 24.978], [2.467, 4.904, 21.068], [7.888, 0.993, 20.786], [4.232, 7.553, 25.41], [4.232, 10.36, 25.351], [7.731, 10.362, 25.358], [7.734, 2.304, 25.409], [4.232, 5.111, 25.356], [2.082, 0.957, 18.413], [3.427, 6.559, 20.39], [5.94, 8.982, 19.696], [9.472, 5.158, 23.402], [9.341, 4.912, 19.615], [9.481, 7.879, 23.595], [9.482, 1.157, 24.981], [5.981, 10.406, 23.397], [10.112, 2.584, 18.488], [0.627, 3.954, 21.753], [7.517, 7.728, 20.126], [0.759, 9.174, 21.76], [2.483, 6.405, 24.983], [7.633, 9.149, 21.767], [9.162, 9.729, 15.766], [9.471, 10.406, 23.396], [6.435, 5.844, 19.808], [7.73, 5.113, 25.364], [5.981, 5.157, 23.401], [5.984, 1.156, 24.982], [0.91, 4.399, 12.732], [6.022, 4.092, 20.685], [8.254, 6.697, 21.562], [4.232, 2.301, 25.408], [0.733, 3.742, 23.883], [7.811, 5.104, 18.275], [1.48, 2.894, 17.829], [2.48, 5.153, 23.4], [0.175, 5.316, 14.768], [4.234, 8.991, 23.88], [2.483, 2.627, 23.591], [5.982, 7.878, 23.597], [2.48, 10.402, 23.395], [2.436, 8.207, 21.043], [9.828, 5.609, 21.417], [0.73, 10.361, 25.348], [0.733, 7.553, 25.408], [7.862, 3.764, 21.689], [0.88, 2.038, 15.804], [0.733, 8.99, 23.878], [7.635, 10.205, 17.827], [7.732, 3.747, 23.885], [9.48, 10.158, 21.241], [7.734, 7.555, 25.411], [4.233, 3.742, 23.882], [2.114, 3.706, 19.547], [9.085, 2.673, 20.284], [0.734, 2.302, 25.407], [9.481, 6.408, 24.986], [5.985, 2.629, 23.596], [4.184, 3.869, 21.712], [9.305, 8.762, 17.57], [5.983, 6.406, 24.986], [9.482, 2.63, 23.594], [0.731, 5.112, 25.354], [1.066, 4.789, 17.055], [5.963, 10.28, 21.293], [4.151, 9.217, 21.75], [2.482, 7.876, 23.593], [9.2, 8.828, 19.683], [7.732, 8.996, 23.882], [6.559, 0.368, 14.138], [1.633, 10.163, 18.512], [4.575, 6.945, 18.061], [7.124, 1.502, 14.513], [10.47, 1.274, 20.82], [0.517, 9.718, 17.891], [10.156, 0.639, 14.132], [10.304, 4.382, 13.741], [5.484, 5.592, 10.493], [9.224, 4.917, 12.878], [5.904, 7.698, 15.723], [9.993, 2.976, 14.111], [9.255, 8.866, 13.588], [5.854, 9.932, 14.825], [5.575, 8.987, 15.816], [5.683, 1.936, 17.33], [1.066, 6.556, 21.204], [9.565, 9.915, 14.521], [6.949, 5.834, 14.462], [7.382, 3.292, 19.179], [8.252, 2.346, 12.296], [8.86, 4.845, 16.561], [2.578, 1.365, 21.03], [7.897, 7.172, 18.166], [2.769, 4.617, 14.64], [8.393, 1.901, 16.664], [10.619, 1.876, 14.731]]}, "run_times": ["melt and quench of 2 cells with the learned potential PET-MAD, 64 runs (171 atoms): 2,115 to 7,243 s each on 4 vCPUs (AMD EPYC, Intel Xeon).", "r²SCAN relaxation, 126 runs (171 atoms): 145 to 894 s each on 16 vCPUs (AMD EPYC, Intel Xeon).", "HSE06 single point, 4 runs (171 atoms): 556 to 896 s each on 16 vCPUs (AMD EPYC, Intel Xeon)."]}